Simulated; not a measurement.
{"material": "amorphous SiO₂/largely crystalline HfO₂ with an oxide layer of 50% Ga and 50% Sc", "family": "dipole layers between amorphous silica and largely crystalline hafnia", "design": {"dopant": "Ga", "codopant": "Sc", "share": 50}, "added_cations_1e14_per_cm2": {"Ga": 3.63, "Sc": 3.63}, "method": "Learned potentials made this structure. NEP89 quenched the two films, and PET-MAD relaxed them, and then, with every mass set to 25 u, melted the middle of the stack at 5000 K, held it at 3200 K for 4.5 ps, cooled it to 1400 K in 9 ps and then to 100 K, and relaxed it. r²SCAN at 500 eV (PAW, Γ point, dipole correction) then relaxed it for up to 12 steps, towards 0.12 eV/Å. Atoms tagged 0 stayed where the potentials put them, and those tagged 2 moved as one body. The undoped stacks' and crystalline oxides' values were calculated beforehand in the DFT code, with the same PAW files. A threshold shift is the vacuum step of a blank, which is the same stack with a layer of HfO₂, less this stack's.", "check_against_measurements": "This method missed its check: for six elements, differences between mean shifts were 0.32 V off, where 0.25 was allowed and predicting no change gives 0.44. That supports a large change's direction, and not its size. The other quantities are unchecked. No measured shift was compared for Ga. Measured with Sc alone, in other stacks: −0.05 V for a whole film of its oxide, with fixed charge taken out (Adachi et al., ECS Transactions 11(4), 157, 2007).", "limits": "There is no silicon channel, gate metal or fixed charge, and the layer was put at the interface by hand. The potentials have no explicit long-range electrostatics. PET-MAD's energies favour large dipoles more than r²SCAN's do, so it probably exaggerates differences between layers. The slab's free faces can set its gap. The melt's height is fixed by an assumed volume for each oxide, which the added thickness mostly repeats.", "note": "This is one small glass. Its step scatters from glass to glass by 0.6 to 1.2 V, depending on the layer, so only the mean of many is a prediction. A state's shares are as the DFT code divides it among the atoms, and another division would give other shares.", "zero_of_the_shifts": "The blank only adds HfO₂ to HfO₂, which should shift nothing, yet its vacuum step lies 0.26 ± 0.05 V from that of the stack with no layer, for an unknown cause. So the zero of these shifts is unsure by about that much, and those from the blank were mostly more negative than the measured ones. This layer's mean shift is negative from the blank and positive from the stack with no layer, so the calculation doesn't show which way it moves a threshold.", "threshold_shift_of_all_cells_V": {"mean": -0.052, "standard_error": 0.061, "cells": 126, "mean_from_the_stack_with_no_layer": 0.207}, "r2SCAN": {"vacuum_step_hafnia_less_silica_eV": -1.818, "slab_gap_eV": 3.769, "highest_filled_state_shares": {"O": 0.94, "Si": 0.04, "Hf": 0.0, "Sc": 0.0, "Ga": 0.01}, "lowest_empty_state_shares": {"O": 0.39, "Si": 0.0, "Hf": 0.57, "Sc": 0.04, "Ga": 0.0}, "threshold_shift_V": 0.423, "largest_force_left_eV_per_angstrom": 0.093, "dopants": {"Ga": {"effective_coordination_number": 3.92, "oxygen_bond_angstrom": 1.855, "share_of_its_oxygens_on_Si": 0.47, "share_of_its_oxygens_on_Hf": 0.53}, "Sc": {"effective_coordination_number": 4.87, "oxygen_bond_angstrom": 2.071, "share_of_its_oxygens_on_Si": 0.35, "share_of_its_oxygens_on_Hf": 0.75}}, "Si_O_Si_bridges": 40, "oxygens_on_one_Si": 16, "O_O_bonds": 0}, "structure_from_the_learned_potentials": {"cell_angstrom": [10.5, 10.5, 29.0], "elements": "O O Si O Si O O O O O Si Si O O O O O O O Si O O Si O O O O O Si O O O O Si O Si O Si O O Si O O O Si O O O Si O Si Si Si Si Si O O O O O O O O O Si Si Si Si O Si O Si O O O Hf O O O O O O O Hf Hf O O O O O Hf Hf O O O O O O Hf Hf O O Hf O Hf O O Hf Hf O Hf Hf O O Hf O Hf O O Hf O O O O O O Hf O Hf O O Hf O O O Hf O Hf Hf O O Hf Hf O O Sc Ga O Sc O O O Ga O O O Sc O Ga Sc O O Ga O", "tags": "11101100100001111100010011001010101110101001101101000000001100000111111121221212111222211121221111211111122112211222122221212222112211121122211211111111111111111111", "positions_angstrom": [[2.099, 3.968, 12.262], [0.1, 3.844, 9.804], [2.331, 0.413, 9.643], [2.556, 7.418, 8.915], [8.359, 0.803, 15.498], [8.093, 2.294, 11.073], [2.048, 0.667, 8.088], [3.734, 3.728, 6.154], [1.52, 9.576, 10.068], [0.396, 8.59, 7.87], [4.088, 7.032, 8.564], [5.14, 9.681, 7.035], [4.251, 5.845, 7.477], [2.924, 3.027, 15.702], [4.171, 8.77, 11.827], [9.915, 10.107, 17.65], [0.118, 7.34, 10.062], [6.984, 3.776, 12.825], [7.866, 5.01, 7.765], [4.957, 4.532, 6.839], [5.914, 10.472, 8.237], [8.153, 10.474, 9.628], [1.022, 4.642, 8.728], [4.654, 8.32, 7.774], [1.94, 5.444, 15.173], [6.156, 9.095, 10.358], [7.579, 8.41, 8.066], [7.849, 2.363, 8.504], [0.498, 2.418, 10.611], [9.134, 9.117, 5.993], [7.583, 1.53, 14.259], [1.551, 3.405, 7.816], [7.045, 4.38, 10.12], [1.189, 8.236, 9.218], [2.155, 0.041, 17.744], [6.828, 2.984, 14.218], [5.727, 6.849, 12.739], [7.139, 3.821, 8.584], [0.857, 6.064, 12.316], [9.204, 5.132, 5.622], [2.142, 5.359, 11.496], [6.347, 9.361, 5.96], [3.873, 10.435, 6.362], [2.135, 5.196, 9.859], [4.916, 9.979, 10.945], [7.524, 7.031, 5.879], [3.266, 6.398, 12.112], [1.984, 1.746, 10.482], [2.306, 0.413, 6.504], [3.893, 0.055, 9.853], [7.704, 5.474, 6.217], [7.001, 9.549, 9.06], [0.225, 5.644, 6.01], [2.143, 3.384, 6.274], [7.676, 8.526, 6.44], [5.615, 3.677, 8.055], [6.231, 4.824, 5.81], [2.024, 1.841, 5.771], [4.808, 6.784, 10.031], [10.132, 1.396, 9.693], [0.423, 7.21, 5.554], [0.58, 5.734, 7.603], [1.295, 9.807, 5.838], [1.266, 4.502, 5.445], [0.193, 8.676, 6.278], [4.626, 7.177, 11.616], [7.832, 3.866, 11.45], [8.537, 1.522, 9.728], [10.478, 2.505, 12.123], [2.088, 4.297, 16.242], [5.236, 0.559, 12.062], [4.394, 2.329, 15.756], [9.216, 6.82, 21.72], [8.765, 9.834, 15.005], [7.466, 9.572, 23.494], [5.719, 8.284, 23.114], [2.651, 8.083, 17.406], [2.221, 4.3, 21.53], [9.259, 7.588, 16.939], [3.97, 1.89, 23.553], [7.476, 5.477, 19.885], [5.009, 10.362, 17.808], [0.734, 3.599, 16.847], [9.223, 3.041, 23.118], [0.468, 0.456, 22.02], [5.724, 4.292, 21.534], [0.472, 1.89, 23.547], [5.621, 7.993, 17.544], [9.458, 2.37, 18.595], [7.214, 2.972, 19.329], [9.217, 8.284, 23.113], [9.392, 9.286, 19.424], [3.964, 9.574, 23.488], [7.468, 7.132, 23.541], [1.883, 2.369, 18.794], [9.072, 4.912, 11.714], [3.933, 5.544, 19.814], [7.513, 0.156, 19.756], [7.468, 5.701, 22.014], [5.673, 4.189, 19.387], [3.913, 0.142, 19.983], [4.199, 7.006, 15.612], [5.73, 9.269, 19.292], [7.431, 0.843, 16.83], [2.305, 9.296, 19.408], [3.965, 7.134, 23.54], [3.968, 4.329, 23.486], [2.314, 4.158, 19.469], [9.031, 7.934, 14.737], [0.464, 9.575, 23.485], [3.967, 5.703, 22.014], [7.483, 6.77, 17.56], [0.541, 7.884, 15.047], [7.472, 1.888, 23.555], [3.969, 0.456, 22.026], [0.47, 4.331, 23.482], [4.079, 6.643, 17.974], [5.722, 9.542, 21.536], [2.219, 6.822, 21.716], [5.723, 3.038, 23.121], [2.221, 1.57, 21.732], [7.301, 6.933, 15.456], [5.718, 6.816, 21.724], [0.563, 8.176, 19.155], [2.216, 9.546, 21.53], [9.22, 4.295, 21.531], [2.221, 3.042, 23.116], [5.721, 1.567, 21.739], [0.493, 1.367, 17.743], [9.967, 4.566, 14.403], [9.219, 1.57, 21.734], [7.47, 0.453, 22.027], [0.44, 4.993, 19.793], [5.239, 2.811, 14.477], [4.027, 8.108, 19.536], [2.217, 8.286, 23.11], [7.628, 8.19, 19.088], [9.332, 3.816, 16.002], [0.467, 5.705, 22.008], [7.473, 4.328, 23.489], [9.212, 9.545, 21.534], [9.052, 4.238, 19.416], [4.181, 9.216, 16.264], [0.469, 7.135, 23.536], [4.094, 0.739, 15.466], [0.564, 8.43, 16.987], [0.268, 4.149, 12.847], [5.608, 9.141, 14.763], [3.769, 1.455, 18.463], [2.776, 4.995, 17.6], [0.464, 0.212, 19.894], [4.1, 3.011, 19.723], [7.748, 1.468, 18.47], [8.977, 7.638, 12.835], [7.43, 3.774, 15.484], [2.972, 9.079, 14.55], [2.307, 7.145, 14.313], [4.948, 2.598, 17.246], [5.732, 7.266, 14.533], [4.392, 10.276, 13.642], [9.701, 1.731, 15.917], [8.744, 5.047, 17.583], [9.772, 6.702, 11.534], [5.77, 5.466, 17.822]]}, "structure_after_r2SCAN": {"cell_angstrom": [10.5, 10.5, 29.0], "elements": "O O Si O Si O O O O O Si Si O O O O O O O Si O O Si O O O O O Si O O O O Si O Si O Si O O Si O O O Si O O O Si O Si Si Si Si Si O O O O O O O O O Si Si Si Si O Si O Si O O O Hf O O O O O O O Hf Hf O O O O O Hf Hf O O O O O O Hf Hf O O Hf O Hf O O Hf Hf O Hf Hf O O Hf O Hf O O Hf O O O O O O Hf O Hf O O Hf O O O Hf O Hf Hf O O Hf Hf O O Sc Ga O Sc O O O Ga O O O Sc O Ga Sc O O Ga O", "tags": "11101100100001111100010011001010101110101001101101000000001100000111111121221212111222211121221111211111122112211222122221212222112211121122211211111111111111111111", "positions_angstrom": [[1.948, 3.907, 12.168], [0.121, 3.837, 9.82], [2.324, 0.383, 9.636], [2.556, 7.418, 8.915], [8.341, 0.461, 15.213], [8.094, 2.243, 11.043], [2.048, 0.667, 8.088], [3.734, 3.728, 6.154], [1.484, 9.568, 10.087], [0.396, 8.59, 7.87], [4.088, 7.032, 8.564], [5.14, 9.681, 7.035], [4.251, 5.845, 7.477], [3.061, 2.881, 15.435], [4.146, 8.625, 11.772], [9.85, 9.74, 17.408], [0.125, 7.289, 10.009], [6.975, 3.651, 12.788], [7.866, 5.01, 7.765], [4.957, 4.532, 6.839], [5.914, 10.472, 8.237], [8.166, 10.456, 9.62], [1.022, 4.642, 8.728], [4.654, 8.32, 7.774], [1.848, 5.175, 14.937], [6.155, 9.058, 10.34], [7.579, 8.41, 8.066], [7.849, 2.363, 8.504], [0.511, 2.387, 10.611], [9.134, 9.117, 5.993], [7.649, 1.218, 13.937], [1.551, 3.405, 7.816], [7.058, 4.372, 10.12], [1.189, 8.236, 9.218], [2.092, -0.405, 17.474], [6.847, 2.635, 14.039], [5.776, 6.704, 12.63], [7.139, 3.821, 8.584], [0.9, 6.121, 12.284], [9.204, 5.132, 5.622], [2.112, 5.311, 11.45], [6.347, 9.361, 5.96], [3.873, 10.435, 6.362], [2.153, 5.194, 9.824], [4.88, 9.873, 10.929], [7.524, 7.031, 5.879], [3.321, 6.223, 12.084], [1.994, 1.715, 10.479], [2.306, 0.413, 6.504], [3.87, -0.042, 9.834], [7.704, 5.474, 6.217], [7.001, 9.549, 9.06], [0.225, 5.644, 6.01], [2.143, 3.384, 6.274], [7.676, 8.526, 6.44], [5.615, 3.677, 8.055], [6.231, 4.824, 5.81], [2.024, 1.841, 5.771], [4.835, 6.711, 9.984], [10.151, 1.402, 9.641], [0.423, 7.21, 5.554], [0.58, 5.734, 7.603], [1.295, 9.807, 5.838], [1.266, 4.502, 5.445], [0.193, 8.676, 6.278], [4.643, 7.049, 11.564], [7.831, 3.802, 11.424], [8.556, 1.499, 9.692], [10.439, 2.397, 12.113], [2.066, 4.013, 15.975], [5.159, 0.425, 12.077], [4.431, 2.056, 15.633], [9.15, 6.351, 21.465], [8.696, 9.463, 14.79], [7.4, 9.104, 23.239], [5.652, 7.815, 22.859], [2.563, 7.672, 17.238], [2.154, 3.831, 21.276], [9.173, 7.263, 16.846], [3.904, 1.421, 23.298], [7.399, 5.028, 19.619], [5.01, 10.007, 17.639], [0.748, 3.176, 16.469], [9.156, 2.572, 22.864], [0.401, -0.013, 21.765], [5.658, 3.823, 21.279], [0.406, 1.421, 23.292], [5.56, 7.61, 17.372], [9.42, 1.975, 18.288], [7.178, 2.536, 19.1], [9.15, 7.816, 22.858], [9.314, 8.861, 19.155], [3.897, 9.105, 23.233], [7.401, 6.663, 23.286], [1.826, 1.976, 18.458], [9.107, 4.815, 11.686], [3.881, 5.09, 19.564], [7.47, -0.251, 19.485], [7.402, 5.232, 21.759], [5.582, 3.697, 19.062], [3.8, -0.277, 19.737], [4.109, 6.722, 15.426], [5.672, 8.846, 19.092], [7.369, 0.529, 16.512], [2.218, 8.865, 19.187], [3.899, 6.665, 23.285], [3.902, 3.86, 23.231], [2.248, 3.734, 19.218], [8.938, 7.56, 14.585], [0.397, 9.106, 23.23], [3.9, 5.234, 21.759], [7.412, 6.375, 17.417], [0.442, 7.57, 14.875], [7.406, 1.419, 23.3], [3.902, -0.013, 21.771], [0.403, 3.862, 23.227], [4.023, 6.256, 17.768], [5.656, 9.074, 21.281], [2.152, 6.354, 21.461], [5.656, 2.569, 22.866], [2.154, 1.101, 21.477], [7.213, 6.602, 15.326], [5.651, 6.347, 21.469], [0.482, 7.756, 18.947], [2.149, 9.077, 21.275], [9.154, 3.826, 21.276], [2.155, 2.573, 22.861], [5.655, 1.098, 21.484], [0.439, 0.976, 17.406], [9.791, 4.562, 14.323], [9.152, 1.102, 21.48], [7.403, -0.016, 21.772], [0.378, 4.546, 19.557], [5.281, 2.336, 14.298], [3.957, 7.686, 19.341], [2.151, 7.817, 22.855], [7.536, 7.758, 18.958], [9.308, 3.505, 15.817], [0.401, 5.236, 21.754], [7.406, 3.86, 23.234], [9.146, 9.077, 21.279], [8.979, 3.797, 19.184], [4.051, 8.893, 16.148], [0.402, 6.666, 23.281], [3.966, 0.486, 15.483], [0.513, 8.057, 16.793], [0.158, 4.079, 12.802], [5.495, 8.904, 14.674], [3.696, 1.035, 18.226], [2.666, 4.661, 17.383], [0.418, -0.236, 19.66], [3.997, 2.56, 19.519], [7.688, 1.056, 18.178], [8.821, 7.454, 12.679], [7.405, 3.324, 15.378], [2.86, 8.851, 14.443], [2.207, 6.916, 14.108], [4.969, 2.333, 17.14], [5.662, 7.031, 14.426], [4.284, 10.1, 13.616], [9.691, 1.36, 15.637], [8.742, 4.678, 17.378], [9.782, 6.627, 11.445], [5.704, 5.07, 17.577]]}, "run_times": ["melt and quench of 2 cells with the learned potential PET-MAD, 64 runs (164 atoms): 2,582 to 6,351 s each on 4 vCPUs (AMD EPYC, Intel Xeon).", "r²SCAN relaxation, 127 runs (164 atoms): 113 to 1,102 s each on 16 vCPUs (AMD EPYC, Intel Xeon).", "HSE06 single point, 4 runs (164 atoms): 692 to 893 s each on 16 vCPUs (AMD EPYC, Intel Xeon)."]}